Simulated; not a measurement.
{"material": "amorphous SiO₂/largely crystalline HfO₂ with an oxide layer of 75% Ca and 25% Mg", "family": "dipole layers between amorphous silica and largely crystalline hafnia", "design": {"dopant": "Ca", "codopant": "Mg", "share": 25}, "added_cations_1e14_per_cm2": {"Ca": 5.44, "Mg": 1.81}, "method": "Learned potentials made this structure. NEP89 quenched the two films, and PET-MAD relaxed them, and then, with every mass set to 25 u, melted the middle of the stack at 5000 K, held it at 3200 K for 4.5 ps, cooled it to 1400 K in 9 ps and then to 100 K, and relaxed it. r²SCAN at 500 eV (PAW, Γ point, dipole correction) then relaxed it for up to 12 steps, towards 0.12 eV/Å. Atoms tagged 0 stayed where the potentials put them, and those tagged 2 moved as one body. The undoped stacks' and crystalline oxides' values were calculated beforehand in the DFT code, with the same PAW files. A threshold shift is the vacuum step of a blank, which is the same stack with a layer of HfO₂, less this stack's.", "check_against_measurements": "This method missed its check: for six elements, differences between mean shifts were 0.32 V off, where 0.25 was allowed and predicting no change gives 0.44. That supports a large change's direction, and not its size. The other quantities are unchecked. No measured shift was compared for Ca.", "limits": "There is no silicon channel, gate metal or fixed charge, and the layer was put at the interface by hand. The potentials have no explicit long-range electrostatics. PET-MAD's energies favour large dipoles more than r²SCAN's do, so it probably exaggerates differences between layers. The slab's free faces can set its gap. The melt's height is fixed by an assumed volume for each oxide, which the added thickness mostly repeats.", "note": "This is one small glass. Its step scatters from glass to glass by 0.6 to 1.2 V, depending on the layer, so only the mean of many is a prediction. A state's shares are as the DFT code divides it among the atoms, and another division would give other shares.", "zero_of_the_shifts": "The blank only adds HfO₂ to HfO₂, which should shift nothing, yet its vacuum step lies 0.26 ± 0.05 V from that of the stack with no layer, for an unknown cause. So the zero of these shifts is unsure by about that much, and those from the blank were mostly more negative than the measured ones.", "threshold_shift_of_all_cells_V": {"mean": -0.756, "standard_error": 0.079, "cells": 127, "mean_from_the_stack_with_no_layer": -0.495}, "r2SCAN": {"vacuum_step_hafnia_less_silica_eV": -0.089, "slab_gap_eV": 4.084, "highest_filled_state_shares": {"Si": 0.0, "O": 0.95, "Hf": 0.05, "Ca": 0.0, "Mg": 0.0}, "lowest_empty_state_shares": {"Si": 0.21, "O": 0.68, "Hf": 0.02, "Ca": 0.04, "Mg": 0.06}, "threshold_shift_V": -1.307, "largest_force_left_eV_per_angstrom": 0.091, "dopants": {"Ca": {"effective_coordination_number": 4.88, "oxygen_bond_angstrom": 2.346, "share_of_its_oxygens_on_Si": 0.52, "share_of_its_oxygens_on_Hf": 0.61}, "Mg": {"effective_coordination_number": 3.38, "oxygen_bond_angstrom": 1.986, "share_of_its_oxygens_on_Si": 0.88, "share_of_its_oxygens_on_Hf": 0.12}}, "Si_O_Si_bridges": 42, "oxygens_on_one_Si": 12, "O_O_bonds": 0}, "structure_from_the_learned_potentials": {"cell_angstrom": [10.5, 10.5, 28.0], "elements": "Si O O Si O O O O O O O O O O Si O O O O Si O Si O Si O O O Si O O Si O Si Si O O O O O Si O O Si Si Si Si Si O O O O O O Si Si O O O Si Si Si Si O O O O O O Si Si O O O O Hf O O Hf Hf O O Hf O O O O O Hf Hf O O Hf Hf O O Hf O O O O O Hf O O O Hf Hf Hf O O Hf O O O Hf O O O O O O O O Hf O Hf Hf Hf Hf O O O O O O O O Hf Hf Hf Hf O O O Ca O Ca Ca Ca O Ca O O O Mg O O O Ca Mg", "tags": "1001111100110100100000001010110110011001000101000001100100111100111110012212212222211111122211212111212122211212122211221122112121112212122211111111111111111111", "positions_angstrom": [[5.873, 5.596, 9.692], [6.033, 1.217, 6.165], [3.886, 8.082, 8.48], [3.607, 6.058, 11.967], [1.306, 3.254, 11.576], [9.481, 7.641, 10.249], [10.216, 10.267, 9.799], [8.533, 5.227, 10.926], [4.447, 2.524, 7.891], [1.002, 2.716, 5.128], [3.842, 7.451, 12.7], [6.464, 4.097, 10.156], [8.086, 0.843, 7.85], [1.447, 8.118, 9.619], [3.244, 1.565, 8.421], [6.092, 9.52, 7.697], [2.224, 5.791, 11.163], [9.304, 9.105, 7.899], [6.905, 5.936, 5.893], [1.547, 9.244, 5.732], [5.449, 5.414, 8.143], [9.769, 4.477, 8.36], [0.288, 3.91, 7.26], [2.596, 6.413, 5.854], [7.769, 10.026, 10.169], [10.462, 9.365, 5.452], [5.919, 1.375, 10.164], [6.982, 0.121, 6.867], [0.071, 5.283, 12.474], [3.805, 4.9, 13.084], [2.14, 1.703, 5.742], [8.372, 2.699, 11.708], [4.344, 4.539, 14.569], [4.805, 9.402, 8.668], [7.857, 9.764, 5.798], [8.807, 3.381, 9.101], [6.237, 10.29, 12.363], [8.753, 5.523, 7.67], [1.642, 5.239, 5.256], [2.469, 2.089, 11.475], [5.622, 3.816, 5.992], [9.032, 7.354, 5.836], [8.516, 5.862, 6.106], [6.276, 10.47, 10.756], [4.952, 2.414, 6.34], [0.989, 10.296, 12.893], [9.152, 8.893, 6.264], [4.192, 6.049, 5.835], [2.104, 0.169, 5.19], [2.278, 7.878, 5.15], [9.487, 4.816, 5.245], [2.938, 2.139, 9.886], [0.362, 9.013, 11.983], [5.515, 5.344, 6.508], [2.284, 7.912, 8.232], [5.238, 9.332, 10.208], [2.138, 6.531, 7.41], [2.01, 1.713, 7.379], [8.808, 10.283, 8.93], [0.159, 8.772, 10.365], [0.912, 4.853, 11.155], [8.078, 3.711, 10.532], [3.814, 0.082, 8.258], [1.738, 9.137, 7.335], [0.288, 4.924, 9.63], [10.428, 0.892, 13.439], [6.878, 6.847, 9.967], [1.953, 0.611, 11.844], [8.243, 6.813, 10.897], [0.465, 4.179, 5.67], [3.65, 2.209, 5.393], [1.107, 4.835, 16.852], [7.253, 10.191, 22.806], [2.005, 3.18, 22.823], [7.632, 8.769, 18.832], [2.005, 10.184, 22.811], [4.448, 6.677, 22.872], [2.168, 8.596, 18.612], [5.877, 3.18, 21.332], [9.692, 3.184, 22.869], [7.252, 3.187, 22.799], [0.632, 10.185, 21.339], [9.694, 6.687, 22.863], [0.686, 1.635, 16.952], [6.529, 8.665, 17.133], [9.656, 6.764, 15.284], [8.066, 7.329, 12.415], [7.186, 3.054, 15.789], [7.397, 4.799, 18.722], [2.005, 6.687, 22.822], [4.448, 3.175, 22.867], [0.634, 3.186, 21.348], [3.052, 4.293, 17.13], [8.224, 2.833, 17.77], [10.018, 4.934, 21.054], [4.918, 10.094, 17.123], [2.041, 8.432, 20.86], [3.176, 10.451, 18.078], [5.985, 10.155, 19.18], [3.219, 2.72, 18.207], [7.289, 8.434, 20.854], [8.03, 7.922, 15.729], [10.016, 8.436, 21.048], [4.07, 5.57, 18.155], [2.044, 4.937, 20.866], [8.547, 8.435, 22.436], [3.297, 1.427, 22.445], [7.105, 1.414, 18.73], [1.262, 8.267, 16.811], [7.291, 4.942, 20.85], [1.811, 1.44, 18.683], [4.448, 10.177, 22.87], [0.931, 6.974, 19.071], [9.694, 10.185, 22.862], [8.544, 1.435, 22.434], [7.288, 1.435, 20.848], [1.627, 9.597, 14.176], [6.524, 6.689, 18.974], [10.016, 1.438, 21.05], [4.761, 1.428, 21.048], [6.044, 1.393, 16.985], [4.017, 5.827, 15.57], [4.766, 4.931, 21.057], [3.297, 8.427, 22.445], [6.229, 3.221, 19.289], [5.342, 6.652, 17.082], [8.544, 4.934, 22.437], [0.056, 6.607, 17.29], [5.879, 10.181, 21.337], [0.516, 3.0, 19.173], [4.542, 9.956, 15.215], [6.311, 7.178, 15.107], [2.041, 1.44, 20.86], [4.765, 8.428, 21.054], [6.571, 4.914, 16.918], [7.254, 6.686, 22.816], [8.948, 7.859, 17.597], [0.635, 6.685, 21.345], [5.883, 6.681, 21.342], [3.3, 4.928, 22.45], [10.164, 3.356, 17.326], [9.292, 5.167, 18.117], [3.958, 8.164, 17.412], [0.924, 10.086, 19.204], [8.274, 0.43, 13.06], [8.642, 9.448, 14.783], [9.942, 3.175, 13.349], [5.941, 8.125, 13.073], [0.131, 10.21, 15.831], [7.192, 1.665, 14.468], [3.093, 8.162, 15.002], [3.865, 2.372, 12.198], [4.652, 5.7, 10.728], [3.477, 3.382, 15.327], [4.963, 2.875, 10.642], [8.513, 10.49, 18.561], [9.144, 3.486, 15.462], [5.839, 3.944, 14.502], [5.002, 1.333, 13.967], [9.789, 6.833, 13.34]]}, "structure_after_r2SCAN": {"cell_angstrom": [10.5, 10.5, 28.0], "elements": "Si O O Si O O O O O O O O O O Si O O O O Si O Si O Si O O O Si O O Si O Si Si O O O O O Si O O Si Si Si Si Si O O O O O O Si Si O O O Si Si Si Si O O O O O O Si Si O O O O Hf O O Hf Hf O O Hf O O O O O Hf Hf O O Hf Hf O O Hf O O O O O Hf O O O Hf Hf Hf O O Hf O O O Hf O O O O O O O O Hf O Hf Hf Hf Hf O O O O O O O O Hf Hf Hf Hf O O O Ca O Ca Ca Ca O Ca O O O Mg O O O Ca Mg", "tags": "1001111100110100100000001010110110011001000101000001100100111100111110012212212222211111122211212111212122211212122211221122112121112212122211111111111111111111", "positions_angstrom": [[5.969, 5.748, 9.635], [6.033, 1.217, 6.165], [3.886, 8.082, 8.48], [3.664, 6.198, 11.74], [1.366, 3.333, 11.504], [9.616, 7.623, 10.233], [10.26, 10.299, 9.752], [8.573, 5.212, 11.051], [4.447, 2.524, 7.891], [1.002, 2.716, 5.128], [3.56, 7.538, 12.588], [6.41, 4.226, 10.192], [8.086, 0.843, 7.85], [1.52, 8.168, 9.644], [3.244, 1.565, 8.421], [6.092, 9.52, 7.697], [2.502, 5.666, 10.728], [9.304, 9.105, 7.899], [6.905, 5.936, 5.893], [1.547, 9.244, 5.732], [5.449, 5.414, 8.143], [9.769, 4.477, 8.36], [0.288, 3.91, 7.26], [2.596, 6.413, 5.854], [7.815, 10.077, 10.17], [10.462, 9.365, 5.452], [5.908, 1.377, 9.939], [6.982, 0.121, 6.867], [0.364, 5.589, 12.26], [4.014, 4.949, 12.699], [2.14, 1.703, 5.742], [8.25, 2.668, 11.617], [4.523, 4.547, 14.185], [4.805, 9.402, 8.668], [7.857, 9.764, 5.798], [8.759, 3.433, 9.096], [6.216, 10.449, 12.262], [8.753, 5.523, 7.67], [1.642, 5.239, 5.256], [2.5, 2.123, 11.449], [5.622, 3.816, 5.992], [9.032, 7.354, 5.836], [8.516, 5.862, 6.106], [6.295, 10.545, 10.667], [4.952, 2.414, 6.34], [0.951, 10.446, 12.862], [9.152, 8.893, 6.264], [4.192, 6.049, 5.835], [2.104, 0.169, 5.19], [2.278, 7.878, 5.15], [9.487, 4.816, 5.245], [2.932, 2.162, 9.857], [0.361, 9.077, 11.968], [5.515, 5.344, 6.508], [2.284, 7.912, 8.232], [5.295, 9.328, 10.193], [2.138, 6.531, 7.41], [2.01, 1.713, 7.379], [8.833, 10.3, 8.916], [0.21, 8.82, 10.341], [1.085, 4.938, 10.99], [8.019, 3.766, 10.522], [3.814, 0.082, 8.258], [1.738, 9.137, 7.335], [0.295, 4.956, 9.56], [10.403, 1.115, 13.149], [7.17, 6.827, 9.716], [2.009, 0.63, 11.802], [8.343, 6.822, 10.864], [0.465, 4.179, 5.67], [3.65, 2.209, 5.393], [1.232, 4.844, 16.453], [7.379, 10.216, 22.379], [2.131, 3.205, 22.396], [7.728, 8.764, 18.388], [2.131, 10.209, 22.384], [4.574, 6.702, 22.445], [2.28, 8.586, 18.265], [6.003, 3.205, 20.904], [9.818, 3.208, 22.442], [7.378, 3.212, 22.372], [0.758, 10.21, 20.912], [9.82, 6.712, 22.436], [0.76, 1.651, 16.596], [6.612, 8.622, 16.712], [9.814, 6.772, 14.917], [8.106, 7.47, 12.311], [7.357, 3.171, 15.433], [7.509, 4.829, 18.336], [2.131, 6.712, 22.394], [4.574, 3.2, 22.44], [0.76, 3.211, 20.921], [3.177, 4.289, 16.71], [8.343, 2.843, 17.367], [10.143, 4.959, 20.627], [5.012, 10.06, 16.774], [2.167, 8.457, 20.432], [3.295, 10.438, 17.75], [6.12, 10.149, 18.764], [3.354, 2.697, 17.753], [7.415, 8.459, 20.427], [8.103, 7.816, 15.274], [10.142, 8.461, 20.621], [4.177, 5.546, 17.764], [2.17, 4.962, 20.439], [8.673, 8.46, 22.009], [3.423, 1.452, 22.017], [7.177, 1.432, 18.289], [1.354, 8.237, 16.494], [7.417, 4.967, 20.423], [1.944, 1.461, 18.279], [4.574, 10.202, 22.443], [1.021, 6.967, 18.707], [9.82, 10.21, 22.435], [8.67, 1.46, 22.006], [7.414, 1.46, 20.421], [1.469, 9.754, 14.184], [6.633, 6.72, 18.578], [10.142, 1.463, 20.622], [4.887, 1.453, 20.621], [6.039, 1.378, 16.625], [4.109, 5.785, 15.204], [4.892, 4.956, 20.63], [3.423, 8.452, 22.018], [6.34, 3.241, 18.852], [5.419, 6.662, 16.687], [8.67, 4.959, 22.009], [0.159, 6.594, 16.911], [6.004, 10.206, 20.91], [0.662, 3.043, 18.777], [4.608, 9.892, 14.866], [6.31, 7.167, 14.712], [2.167, 1.464, 20.433], [4.89, 8.453, 20.627], [6.704, 4.988, 16.522], [7.38, 6.711, 22.388], [9.059, 7.889, 17.146], [0.761, 6.71, 20.918], [6.009, 6.706, 20.915], [3.426, 4.953, 22.023], [10.3, 3.381, 16.961], [9.395, 5.188, 17.745], [4.026, 8.15, 17.07], [0.994, 10.101, 18.746], [8.333, 0.441, 12.857], [8.743, 9.416, 14.503], [9.951, 3.367, 13.048], [5.748, 8.279, 12.857], [-0.07, 10.11, 16.041], [7.327, 1.665, 14.289], [2.987, 8.254, 14.78], [3.918, 2.378, 12.129], [4.918, 6.315, 10.692], [3.7, 3.342, 14.923], [5.012, 2.857, 10.595], [8.595, 10.494, 17.961], [9.262, 3.651, 15.118], [6.033, 4.006, 14.086], [5.092, 1.405, 13.899], [10.091, 7.236, 13.039]]}, "run_times": ["melt and quench of 2 cells with the learned potential PET-MAD, 64 runs (160 atoms): 1,933 to 5,438 s each on 4 vCPUs (AMD EPYC, Intel Xeon).", "r²SCAN relaxation, 127 runs (160 atoms): 93 to 488 s each on 16 vCPUs (AMD EPYC, Intel Xeon).", "HSE06 single point, 4 runs (160 atoms): 426 to 916 s each on 16 vCPUs (AMD EPYC, Intel Xeon)."]}